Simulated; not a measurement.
{"formula": "PbTiO3", "space_group": "P4mm", "property": "point defect", "of": {"defect": "Tl on Pb's site"}, "method": {"name": "r²SCAN supercell at one k-point, searched from several starting structures in PBEsol, corrected for its size, and set against HSE06's band edges, with the energies of the states that are stable or nearly so from a larger supercell of 125 atoms", "program": "VASP 6.6.1, with our DFT code for the band edges and the permittivity, and pydefect 0.10.1 for the correction", "known_error": "Twenty-four acceptors' levels were 0.26 eV from measured ones on average, and mostly too deep; formation energies were 0.5 eV off for Schottky and Frenkel pairs, nearly all in halides, and a like calculation of neutral oxygen vacancies was 0.8 eV off; those tests had no larger supercell, with which 21 acceptors' error fell from 0.22 to 0.16 eV."}, "notes": ["Charges from +1 to −1 were calculated, in a supercell of 60 atoms whose images lie 9.7 Å apart. There, at one mean-value k-point, away from Γ, VASP relaxed eight defect structures with PBEsol, and then, with r²SCAN, the best at each charge that the defect held. A relaxation stops, often at its first step in the second functional, once it is predicted to gain under 4 meV more in the first or 8 meV in the second, and that gain is counted. One that runs out of steps may have up to 50 meV left. The size correction (after Kumagai and Oba) uses a static permittivity of 17 to 52 by axis.", "Spin–orbit coupling is left out, and could move a level in the 6p shell of Tl by half an eV or more, though hardly one in its 6s shell.", "Only the nearest neighbours are listed, so longer bonds may be left out. In such a compound of Pb and Ti, HSE06's gap may be too wide as well as too narrow, and the levels' depths err with it. The edges' error also passes into the formation energies of charged states, and of those with a shallow or localised carrier.", "The remaining notes are on the crystal's structure and ground state.", "The gap in r²SCAN is typically 20 to 30% too narrow, by our tests."], "caution": "Some of these results are doubtful; see the notes after them.", "structure": {"cell": {"a": 3.842, "c": 4.486}, "sites": [["Pb", "1a", 0, 0, 0], ["Ti", "1b", 0.5, 0.5, 0.4515], ["O", "1b", 0.5, 0.5, 0.8397], ["O", "2c", 0.5, 0, 0.3486]], "relaxed_in": "r²SCAN", "starting_structure": "a measured one from the Crystallography Open Database"}, "values": {"host_band_gap_eV": 3.06, "stable_charges": [1, -1], "further_charges_may_be_stable": true, "transition_levels": [{"charges": "+1/-1", "above_valence_band_eV": 0.67, "below_conduction_band_eV": 2.39}], "formation_energy_with_fermi_level_at_valence_band_top_eV": {"+1": 0.26, "-1": 1.6}, "formation_energy_with_fermi_level_in_mid_gap_eV": 0.07, "growth_for_these_energies": {"favours_the_defect": "most", "chemical_potentials_from_elements_at_0_K_eV": {"Tl": -0.66, "Pb": -1.59}, "in_equilibrium_with": ["O₂ gas at 1000 K and 1 bar", "solid Tl₂Ti₃O₇ (structure by analogy)", "solid Tl₂TiO₃ from the Materials Project"]}}, "ground_state": {"method": "r²SCAN", "program": "our DFT code", "energy_above_hull_meV_per_atom": 0, "magnetic_order": "none"}, "notes_on_the_results": {"notes": ["Aligned by the mean electrostatic potential, HSE06's valence-band top lies 0.37 eV below r²SCAN's, and its conduction-band bottom 0.55 eV above r²SCAN's, whose gap is 2.14 eV with the supercell's settings. These values leave out spin–orbit coupling, which narrows the ground state's gap by 0.02 eV. Unless it is said below, a deep level stays put while those edges move, so its depth changes by that edge's shift.", "With r²SCAN, VASP also relaxed the states that are stable or nearly so in a larger supercell, of 125 atoms whose images lie 12.4 Å apart, and corrected them likewise. That changed their energies by −0.07 eV at +1, −0.03 eV at 0, 0.00 eV at 0 with the hole trapped and −0.01 eV at −1. The results include those changes, while the structures, the relaxation that follows a capture and any other state's energy are the first cell's. Counting from the valence-band top, the first cell alone gave (+1/−1) at 0.64 eV.", "The level (+1/−1) takes more than one electron at once, but there the charge 0 lies 0.07 eV higher with its hole self-trapped (and its self-interaction taken out), so near that a negative U isn't shown.", "At a charge of −1, it has 12 O at 2.75 to 3.28 Å, where Pb had 8 O at 2.48 to 2.81 Å, and lies 0.3 Å off the site. At a charge of +1, it has 8 O at 2.40 to 2.50 Å, where Pb had 8 O at 2.48 to 2.81 Å.", "The following capture's numbers are only for information, and aren't settled, since one of its two states is never stable. At a charge of 0 the defect can capture an electron from the conduction-band bottom, which frees 2.46 eV. The atoms then move, by 4.5 amu^½ Å in mass-weighted distance, and give 0.88 eV to phonons, so the emission peaks at 1.58 eV. Of that relaxation, 0.29 eV is the correction for the cell's size, mostly for the ions' polarisation beyond it. The motion and its forces are only those within the cell. By the forces that set off that motion, the phonons' mean energy is 44 meV, and so the Huang–Rhys factor is 20. That makes the band 0.46 eV wide at half its height in the cold, and 0.56 eV at 300 K. The two states' parabolas cross 0.71 eV up, which is the classical barrier to capture without light. Any error in HSE06's gap passes into these energies. This capture is at the level (0/−1), 0.60 eV above the valence-band top and 2.46 eV below the conduction-band bottom. That isn't among the levels above, since the state at a charge of 0 misses being stable by 0.07 eV where it comes nearest. In that state the hole traps itself. 46% of its orbital is on one Tl. The Tl's 8 bonds to O, of 2.75 to 2.86 Å, shorten by between 0.09 and 0.27 Å. The Tl moves 0.31 Å relative to those neighbours.", "With the Fermi level at the valence-band top, the formation energy is 1.00 eV at a charge of 0. By these runs that charge is never stable.", "O₂ is taken as no richer than at 1000 K and 1 bar, and all else is at 0 K. With the Fermi level less than 1.46 eV below the conduction-band bottom its energy is below zero, so it would form until it had pushed the Fermi level back.", "The remaining notes are on the crystal's structure and ground state.", "Its cell's c ends 8% longer than in the measured structure from which it began, which is beyond the usual error."]}, "run_times": {"this_property": ["Our DFT code, r²SCAN single point, 2 runs (5 atoms): 3 s (150 k-points) and 5 s (588 k-points) on 4 vCPUs (AMD EPYC).", "Our DFT code, HSE06 single point with band energies (5 atoms, 180 k-points, bands at 2 k-points): 19 s on 16 vCPUs (AMD EPYC).", "Our DFT code, r²SCAN single point with band energies (5 atoms, 256 k-points, bands at 4 k-points): 7 s on 4 vCPUs (Intel Xeon).", "Our DFT code, r²SCAN DFPT Γ-point phonons, permittivity and Born charges with their ground state (5 atoms, 150 k-points, further k-points of its own for the field's response): 19 s on 4 vCPUs (Intel Xeon 6975P-C).", "pydefect, finite-size charge corrections, 16 runs: 2 to 3 s each on 4 vCPUs, summing to 33 s.", "Its runs, timed or not, include those on the perfect crystal, and any on an element, but not those behind its hull of competing phases."]}}